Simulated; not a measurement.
{"step": "SiH3Cl* → SiH3* + Cl*", "covered_by": "Si*, 25 in the cell, or 15.8 a nm²", "face": "PtSi(011)", "about": "Part of a network of reactions for the thermal atomic layer deposition of PtSi on itself. The slab was cut from the crystal at rev-vdW-DF2's lattice (a = 5.657, b = 3.626, c = 5.967 Å), and is 8.2 Å thick, with its lowest 50% of atoms held and Si outermost. In rev-vdW-DF2 it had the lowest surface energy of 37 endings of 9 low-index faces that aren't polar, each in its smallest cell, at chemical potentials midway between those of the film's equilibria with its two neighbouring solids. In rev-vdW-DF2's tests of this slab with Cl, CO and an adatom, a finer k-mesh than the energies' moved an energy of adsorption by up to 0.02 eV (1.4%), and more held layers by 0.11 eV (9.7%), where the percentages are of those energies' mean size.", "method": "Plane-wave PAW DFT in our DFT code. rev-vdW-DF2 made the structures and vibrations, from starts that learned potentials proposed, and r²SCAN+rVV10, optB88-vdW and RPBE are single points on those structures. optB88-vdW is close kin to rev-vdW-DF2, so their agreement shows little. RPBE has no dispersion, so it binds large fragments too weakly, to the slab and to each other. A star marks what is adsorbed. Energies are electronic, with no zero-point energy unless they say so. PET-MAD ran with D3 dispersion. The slab is Pt48Si48, with its lowest 48 atoms held, in a cell of 1.58 nm² by 27.5 Å, with a dipole correction. Its k-mesh is 2×2 shifted for structures and 2×2 shifted for energies, which are extrapolated from a Gaussian smearing of 0.2 eV. Each energy had a search for lower electronic states. rev-vdW-DF2's also tested for a magnet, and the other methods have spin only where it found one. In a bond or a structure the slab's atoms are marked (s) and the layer's (l), and z is from the slab's highest atom under the layer alone. Atoms count as bonded within 1.22 times the sum of their covalent radii plus 0.1 Å, and hollows of different stacking aren't told apart. Wavenumbers are with the slab held still, so by the reduced mass the stretch of a bond to one of its atoms is too low, by up to about half where that atom is much the lighter. The layer is held still too, so the stretch of a heavy atom's bond to one of its light atoms can be several times too low. The layer serves as the surface. Its atoms stay near their places in the lowest arrangement found in which all touch the slab, and none of the slab's moves by over about 1.8 Å. Each energy is taken against that layer alone. Whatever the equation names is added to the whole layer. Whether such a layer would form, or last at a process's temperature, isn't tested here. Each reactant and product is at its lowest found, in a cell of its own with the whole layer. But SiH3Cl* was sought by landing the free molecule, so a lower form may lie behind a barrier. A path may pass through such a form, and the values still count from the given one.", "the_layer_alone_in_rev-vdW-DF2": {"copies_by_their_bonds": {"Si to 1 Pt and 1 Si": 13, "Si to 1 Si": 7, "Si to 1 Pt and 2 Si": 2, "Si to 2 Pt and 1 Si": 2, "no bond to the slab": 1}, "contacts_of_bonding_length_between_copies": {"Si–Si": 39}, "it_rebuilds_the_face": "It moves atoms of the slab by up to about 0.8 Å."}, "search": "The learned potential PET-MAD began 18 scans and 40 guesses with the bonds half made, and refined the lowest. DFT tried 2 of its lowest paths, and a lower one may exist. Moves between sites are taken to be faster than the step.", "known_errors": ["Against 15 barriers of small molecules on Ru, Rh, Ir and NiAl, derived from measurements (three are those of functionals that match molecular beams, one of them RPBE), the mean absolute error was 0.41 eV (46% of the mean size) in rev-vdW-DF2, 0.50 (55%) in r²SCAN+rVV10, 0.35 (39%) in optB88-vdW and 0.16 (18%) in RPBE. On average rev-vdW-DF2 put the 7 from the gas 0.56 eV (77%) too low, the 5 splittings on the surface 0.29 eV (31%) too low and the 3 recombinations 0.28 eV (22%) too high. In rev-vdW-DF2, 29 differences between them of over 0.2 eV (0.87 on average) were 58% off, and 86% had the right sign. So rev-vdW-DF2 missed our pass mark (0.2 eV and 25%, with differences under 50% off and 85% right in sign). RPBE met it. Trends between faces are barely tested. No measured case had a halogen, a precursor or a large ligand, or was on Mo or a silicide.", "That check is of clean faces. Among spectators only two values were checked, water's binding among O on Ru and CO's barrier to burning among O on Rh (with 0.44 of a layer, against the measured 0.5), and the mean absolute error was 0.18 eV (20% of the mean size) in rev-vdW-DF2, 0.33 (37%) in r²SCAN+rVV10, 0.18 (21%) in optB88-vdW and 0.27 (30%) in RPBE. These are too few for a pass.", "A lower arrangement may exist. A fragment that is no step's reactant has seldom had such a start.", "Of 161 random states and tops on covered faces, a search twice as long from another seed found one lower by over 0.1 eV for 29 (18%), by 1.12 eV at most, and only a higher one for 25. It found one for 1 of the 2 that had none.", "In 14 random cases with no spin in the narrower cells, VASP's r²SCAN+rVV10 gave the saddles' heights over their two ends within 0.008 eV of this program's on average (1.0% of their mean size), and 0.04 eV at worst."], "outcome": "The top is a saddle that was converged on DFT's forces, with a negative curvature along its mode. DFT relaxations from its two sides gave the structures before and after it. Those could stop at 0.05 eV/Å, so either may be a shelf and no true minimum.", "top_above_the_reactants_eV": {"covered": {"rev-vdW-DF2": 0.46, "r²SCAN+rVV10": 0.45, "optB88-vdW": 0.55, "RPBE": 0.5, "range": "0.10 eV, 20% of their mean size (0.10 eV without RPBE)"}, "clean": {"rev-vdW-DF2": 0.43, "r²SCAN+rVV10": 0.42, "optB88-vdW": 0.51, "RPBE": 0.7}}, "top_above_the_free_molecule_eV": {"covered": {"rev-vdW-DF2": 0.08, "r²SCAN+rVV10": 0.07, "optB88-vdW": 0.1, "RPBE": 0.7, "range": "0.63 eV, 265% of their mean size (0.03 eV without RPBE)", "signs": "agree"}, "clean": {"rev-vdW-DF2": 0.12, "r²SCAN+rVV10": 0.07, "optB88-vdW": 0.11, "RPBE": 0.88}}, "top_above_the_products_eV": {"covered": {"rev-vdW-DF2": 1.75, "r²SCAN+rVV10": 1.64, "optB88-vdW": 2.03, "RPBE": 1.7, "range": "0.39 eV, 22% of their mean size (0.39 eV without RPBE)"}, "clean": {"rev-vdW-DF2": 1.8, "r²SCAN+rVV10": 2.06, "optB88-vdW": 1.81, "RPBE": 2.08}}, "reaction_energy_eV": {"covered": {"rev-vdW-DF2": -1.29, "r²SCAN+rVV10": -1.19, "optB88-vdW": -1.48, "RPBE": -1.2, "range": "0.29 eV, 22% of their mean size (0.29 eV without RPBE)", "signs": "agree"}, "clean": {"rev-vdW-DF2": -1.37, "r²SCAN+rVV10": -1.64, "optB88-vdW": -1.31, "RPBE": -1.38}}, "rise_of_the_top_from_the_clean_face_eV": {"rev-vdW-DF2": -0.04, "r²SCAN+rVV10": 0.0, "optB88-vdW": -0.01, "RPBE": -0.19, "range": "0.19 eV, of values near zero (0.04 eV without RPBE)", "signs": "too near zero to tell"}, "rates": {"about": "By transition-state theory, at kT/h over the highest in free energy of the top and the two sides, with no tunnelling, diffusion or count of equivalent paths. Where two fragments meet, a constant is per site, and is to be multiplied by both coverages. The adsorbate's atoms vibrate harmonically on a rigid slab, with imaginary modes and those under 50 cm⁻¹ raised to that, which understates the entropy of what is loosely bound. They leave out the layer's own vibrations and the entropy of its arrangements.", "°C": [200, 300, 400], "forward": {"rev-vdW-DF2_zero_point_change_to_the_top_eV": -0.02, "rev-vdW-DF2_prefactor_over_the_top_at_300_°C_per_s": "2.0e+11", "log10_rate_constant_per_s": {"rev-vdW-DF2": [6.6, 7.4, 8.0], "r²SCAN+rVV10": [6.7, 7.5, 8.1], "optB88-vdW": [5.6, 6.6, 7.3], "RPBE": [6.2, 7.1, 7.7], "range": [1.1, 0.9, 0.8], "range_without_RPBE": [1.1, 0.9, 0.8]}}, "backward": {"rev-vdW-DF2_zero_point_change_to_the_top_eV": 0.01, "rev-vdW-DF2_prefactor_over_the_top_at_300_°C_per_s": "8.8e+11", "log10_rate_constant_per_s": {"rev-vdW-DF2": [-6.7, -3.5, -1.2], "r²SCAN+rVV10": [-5.5, -2.5, -0.4], "optB88-vdW": [-9.7, -5.9, -3.3], "RPBE": [-6.2, -3.1, -0.8], "range": [4.2, 3.4, 2.9], "range_without_RPBE": [4.2, 3.4, 2.9]}}, "from_the_gas": {"about": "Of an ideal gas that is trapped at every collision, and then either leaves or takes this step, on 15 sites a nm².", "collisions_per_site_and_s_at_10_Pa": [9900.0, 9000.0, 8300.0], "log10_chance_per_collision": {"rev-vdW-DF2": [-4.9, -4.5, -4.3], "r²SCAN+rVV10": [-4.8, -4.5, -4.2], "optB88-vdW": [-5.1, -4.7, -4.5], "RPBE": [-11.4, -9.9, -8.9], "range": [6.6, 5.4, 4.7], "range_without_RPBE": [0.3, 0.2, 0.3]}}}, "in_rev-vdW-DF2": {"apart": {"SiH3Cl*": "no bond to the slab", "Cl*": "Cl to 1 Si", "SiH3*": "Si to 1 Si"}, "along_the_path": {"before": {"eV_against_the_top_on_the_structures_mesh": -0.4, "parting_Si1–Cl5_Å": 2.08, "bonded": "no bond to the slab"}, "top": {"eV_against_the_top_on_the_structures_mesh": 0.0, "parting_Si1–Cl5_Å": 2.35, "bonded": "Si to 1 Si; Cl to 1 Si"}, "after": {"eV_against_the_top_on_the_structures_mesh": -0.95, "parting_Si1–Cl5_Å": 4.22, "bonded": "Si to 1 Si; Cl to 1 Si"}}, "at_the_top": {"bonds_to_the_slab_Å": {"Si1–Si(l)": [2.58], "Cl5–Si(l)": [2.66]}, "own_bonds_Å": {"Si1–H2": 1.48, "Si1–H3": 1.5, "Si1–H4": 1.49, "Si1–Cl5": 2.35}, "bader_charge_e": -0.16, "bader_charges_e": {"Si1": 2.41, "H2": -0.62, "H3": -0.64, "H4": -0.63, "Cl5": -0.67}, "work_function_eV": {"the_layer_alone": 4.58, "with_it": 4.71}, "wavenumbers_cm-1": "111i 39 100 132 176 200 228 673 719 781 823 864 2036 2163 2208", "structure_Å": "Si1 0.00 0.00 4.32; H2 -0.55 0.83 5.41; H3 -0.83 -0.12 3.08; H4 1.37 -0.55 4.48; Cl5 -0.92 -2.05 5.00; Si(l) 1.03 1.80 2.78; Si(l) -0.61 -2.71 2.44"}}, "notes": ["SiH3Cl* is taken as it lands from the gas, with no full bond from its Si to the slab. A form with one may be much lower, and may be the one in which it lands on another face.", "The two faces' tops are bound in unlike ways, so their difference includes a change of path.", "In RPBE the reactant lies above the free molecule at this structure, so barriers and rates from that state mean little there."], "doubts": ["Some of these results are doubtful; see the notes after them."], "notes_on_the_results": {"doubts": ["Cl* moves distant atoms of the slab or the layer by up to 0.86 Å, so its energy may include a change of the face itself.", "SiH3* moves distant atoms of the slab or the layer by up to 0.88 Å, so its energy may include a change of the face itself."]}, "run_times": ["a search for a fragment's layers with the learned potential PET-MAD (124 atoms): 2,722 s on 16 vCPUs (AMD EPYC).", "anneals by molecular dynamics, and relaxations with a learned potential, and not DFT (121 atoms): 119 s on one shared H100.", "relaxations with a learned potential, and not DFT (121 atoms): 1 s on one shared H100.", "rev-vdW-DF2 relaxation of a slab in our DFT code, 5 runs (121 atoms): 138 to 180 s each on 16 vCPUs (AMD EPYC, Intel Xeon).", "rev-vdW-DF2 single point on a slab in our DFT code, with a search for lower electronic states, 4 runs (121 to 126 atoms): 43 to 455 s each on 16 vCPUs (AMD EPYC, Intel Xeon).", "a search for a fragment's poses with the learned potential PET-MAD (126 atoms): 406 s on 16 vCPUs (Intel Xeon).", "a search for a step's saddles with the learned potential PET-MAD (126 atoms): 2,000 s on 16 vCPUs (Intel Xeon).", "rev-vdW-DF2 search for a saddle and its ends in our DFT code, with the learned potential PET-MAD choosing the steps (126 atoms): 1,041 s on 16 vCPUs (AMD EPYC).", "r²SCAN+rVV10 single point on a slab in our DFT code, with a search for lower electronic states, 2 runs (121 to 126 atoms): 218 to 398 s each on 16 vCPUs (AMD EPYC, Intel Xeon).", "optB88-vdW single point on a slab in our DFT code, with a search for lower electronic states, 2 runs (121 to 126 atoms): 41 to 55 s each on 16 vCPUs (AMD EPYC).", "RPBE single point on a slab in our DFT code, with a search for lower electronic states, 2 runs (121 to 126 atoms): 62 to 85 s each on 16 vCPUs (Intel Xeon).", "rev-vdW-DF2 force constants of an adsorbate by finite differences in our DFT code (126 atoms): 627 s on 16 vCPUs (AMD EPYC)."]}